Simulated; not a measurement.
{"formula": "SrPb5Te6", "space_group": "C2/m", "property": "electric field gradients and quadrupole couplings", "method": {"name": "r²SCAN+rVV10", "program": "dft", "known_error": "In our tests on 74 crystals, 83 quadrupole couplings of various elements lay typically 10% from the measured ones, and within 25% four times in five, though small ones can be far off."}, "notes": ["The gradients are for atoms at rest. Vzz is the tensor's principal value of largest size. A coupling is the size of eQVzz/h, for the isotope's tabulated quadrupole moment Q (Stone, IAEA, INDC(NDS)-0833, 2021). A site's number counts its element's sites in the structure's order.", "Spin–orbit coupling is left out, which can move the gradients at and beside Pb and Te. In our tests it moved some heavy elements' by next to nothing, and Bi's in Bi₂Se₃ by over half.", "We haven't compared a gradient at Pb1, Pb2 and Pb3 with measurement, so the known error doesn't cover it.", "The remaining notes are on the crystal's structure and ground state.", "Without spin–orbit coupling, the gap in r²SCAN+rVV10 of a compound of Pb, Bi or Po can be far wider than the real one, as it is in PbTe and Bi₂Te₃.", "With spin–orbit coupling a gap in r²SCAN+rVV10 is usually too narrow, so it needn't be nearer the real one than the gap without."], "structure": {"cell": {"a": 7.994, "b": 13.847, "c": 7.99, "beta": 109.46}, "sites": [["Sr", "2a", 0, 0, 0], ["Pb", "2d", 0, 0.5, 0.5], ["Pb", "4g", 0, 0.3333, 0], ["Pb", "4h", 0, 0.1658, 0.5], ["Te", "4i", 0.2538, 0, 0.7493], ["Te", "8j", 0.2473, 0.3313, 0.7477]], "relaxed_in": "r²SCAN+rVV10", "starting_structure": "a calculated one from the Alexandria database"}, "values": {"sites": {"Sr": {"Vzz_1e21_V_per_m2": -0.178, "asymmetry": 0.37, "Vzz_axis": "towards a neighbouring Te", "isotope": "87Sr", "quadrupole_coupling_size_MHz": 1.31, "highest_NQR_line_MHz": 0.217}, "Pb1": {"Vzz_1e21_V_per_m2": -1.61, "asymmetry": 0.41}, "Pb2": {"Vzz_1e21_V_per_m2": -1.33, "asymmetry": 0.44}, "Pb3": {"Vzz_1e21_V_per_m2": -1.03, "asymmetry": 0.65}, "Te1": {"Vzz_1e21_V_per_m2": -12.1, "asymmetry": 0.04}, "Te2": {"Vzz_1e21_V_per_m2": -11.9, "asymmetry": 0.03}}}, "ground_state": {"method": "r²SCAN+rVV10", "program": "dft", "energy_above_hull_meV_per_atom": 11, "magnetic_order": "none"}, "run_times": {"this_property": ["r²SCAN+rVV10 single point with electric field gradients (12 atoms, 96 k-points): 22 s on 16 vCPUs (Intel Xeon)."]}}